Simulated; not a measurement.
{"formula": "BaNiIn", "space_group": "P2_1/m", "property": "orbital make-up of the electronic states", "method": {"name": "r²SCAN+rVV10, with Löwdin's projections of the states", "program": "our DFT code", "known_error": "In our tests on 61 crystals, our DFT code and VASP agreed within 0.05 eV on a centre and 1 point on a share nine times in ten, but another choice of orbitals often changes a share by 10 to 60% of itself, and typically moves a centre by 0.1 eV, or by 0.3 for an early metal's d and 0.7 for a metal's p."}, "notes": ["Our DFT code projects the states on free atoms' orbitals, made orthogonal by Löwdin's method, and our own script averages over energy, so counts and shares are approximate.", "A shell's centre is the mean energy of the middle 80% of its filled states, over all its element's atoms, and its marks are the means around their 10% and 90% points. Its count includes its share of the bonds, so a formally empty shell has one too.", "Energies are from the Fermi level, and states are counted down to −12 eV, or −17 for Ba 5p, In 5s and In 5p. A shell may have gaps between its marks, so its centre is a mean and needn't be a level. Weight in a distant band can pull a mark far out, and the centre too.", "Densities of states are of both spins, and are converged to about 5%, except beside narrow peaks and in dips. Those at the Fermi level are averaged over about 0.1 eV, so beside a steep edge they take in its tail.", "The rest of the states lies in shells that aren't named, such as most elements' outer s, or in no orbital, as between the atoms. Most metals' empty p shells aren't projected on, so their neighbours' counts and shares take in part of that weight.", "The empty d shell of Ba is projected on for the shares, and not for the counts.", "The d shell of Ba is wide enough to take in part of the neighbours' states, so its weight at the Fermi level can be too high.", "These states are calculated without spin–orbit coupling, which would split Ba 5p and In 5p."], "values": {"filled_shells": {"Ba 5p": {"electrons_per_atom": 5.9, "centre_eV": -14.01, "lower_mark_eV": -14.4, "upper_mark_eV": -13.8}, "Ni 3d": {"electrons_per_atom": 9.0, "centre_eV": -1.57, "lower_mark_eV": -2.5, "upper_mark_eV": -0.6}, "In 5s": {"electrons_per_atom": 1.4, "centre_eV": -5.44, "lower_mark_eV": -7.4, "upper_mark_eV": -2.0}, "In 5p": {"electrons_per_atom": 2.7, "centre_eV": -2.07, "lower_mark_eV": -6.3, "upper_mark_eV": -0.3}}, "states_at_the_fermi_level_per_eV_per_atom": 0.64, "mean_states_per_eV_per_atom_in_ranges_from_the_fermi_level": {"−1.5 to 0 eV": 1.25, "−0.3 to 0 eV": 0.77, "0 to 0.3 eV": 0.54, "0 to 1.5 eV": 0.7}, "shares_at_the_fermi_level_percent": {"Ni 3d": 38, "In 5p": 29, "Ba 5d": 23, "In 5s": 2, "the rest": 9}, "states_at_the_fermi_level_per_eV_per_atom_of_its_element": {"Ba 5d": 0.43, "Ni 3d": 0.73, "In 5s": 0.036, "In 5p": 0.55}}, "structure": {"cell": {"a": 4.956, "b": 4.337, "c": 7.973, "beta": 99.12}, "sites": [["Ba", "2e", 0.2157, 0.25, 0.3116], ["Ni", "2e", 0.8699, 0.25, 0.9906], ["In", "2e", 0.338, 0.25, 0.8733]], "relaxed_in": "r²SCAN+rVV10", "starting_structure": "a calculated one from the Alexandria database"}, "ground_state": {"method": "r²SCAN+rVV10", "program": "our DFT code", "energy_above_hull_meV_per_atom": 94, "magnetic_order": "none"}, "notes_on_the_results": {"notes": ["Within 1.5 eV of the Fermi level the density of states, per eV and atom and averaged over about 0.1 eV, is highest (2.59) at the lower end of that range. Within 1.5 eV of the Fermi level it is lowest (0.52) at +0.15 eV.", "The remaining notes are on the crystal's structure and ground state.", "Another structure of this formula, one from Alexandria in space group C2/m, lies 8 meV per atom below the crystal."]}, "run_times": {"this_property": ["Our DFT code, r²SCAN+rVV10 single point with density of states, 2 runs (6 atoms, 280 k-points, 1,890-point k-mesh for the density of states): 25 to 28 s each on 16 vCPUs (AMD EPYC).", "Of these, the runs added for the analysis of the shells (methods run: r²SCAN+rVV10) used 7.5 vCPU-minutes.", "Of these, the runs added for the analysis of the Fermi level (methods run: r²SCAN+rVV10) used 6.7 vCPU-minutes.", "A calculation may also rest on runs that weren't added for it."]}}